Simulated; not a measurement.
{"formula": "Ni2SiP", "space_group": "P2_1/c", "property": "optical response and colour of a metal", "method": {"name": "r²SCAN", "program": "dft", "known_error": "In our tests on 21 metals, its reflectance near 633 nm missed the measured one by 4 percentage points in the median, but by 19 to 28 in copper, TiN and AuAl₂, and in an earlier test by 38 in VN."}, "notes": ["The spectrum is that of independent particles, without local fields or spin–orbit coupling. The free electrons' damping isn't calculated, but taken as 0.1 eV. The transitions between bands are smeared by 0.1 eV, and their lifetimes, which would smooth peaks and dips, are left out.", "A reflectance is a flat surface's at normal incidence, and the colour is that of its mirror reflection in daylight. They and ε are means over polarisations. The film is free-standing and has that mean ε, and the sunlight is AM1.5G. The sphere is far smaller than the wavelength, and a value for a range is a mean over photon energy.", "The lowest plasmon is taken as the first energy at which ε₁ rises through zero with an ε₂ under 2, or under 5 if that zero is sharp. The strongest peak of energy loss can lie far higher. Over 8 eV ε₁ often grazes zero, so the plasmon can be many eV wide, and another zero could have counted. Its energy hasn't been tested against measurement."], "caution": "The crystal's structure or ground state is in some doubt; see the notes after the results.", "values": {"unscreened_plasma_energy_of_free_electrons_eV": 4.84, "least_unscreened_plasma_energy_over_polarisations_eV": 4.64, "polarisation_of_plasmon_and_onset": "none, as they are those of the mean ε", "lowest_plasmon_eV": 20.75, "interband_onset_eV": null, "reflectance_percent": {"450 nm": 44, "550 nm": 47, "633 nm": 49, "650 nm": 49}, "permittivity_at_633_nm": {"ε1": -0.18, "ε2": 14}, "interband_ε2": {"0.5 eV": 84, "0.75 eV": 31, "1 eV": 20, "1.25 eV": 15, "1.5 eV": 16, "2 eV": 14, "3 eV": 11, "5 eV": 14}, "plasmonic_quality_−ε1/ε2_at_633_nm": 0.01, "colour_CIELAB": {"L*": 74, "a*": 0, "b*": 4, "C*": 4}, "sunlight_absorbed_by_an_opaque_piece_percent": 42, "daylight_through_a_10_nm_film_percent": 32, "width_of_hyperbolic_range_eV": 0.0, "absorption_of_a_small_sphere_in_water_um2_per_um3": {"400 to 700 nm": 17, "700 to 1350 nm": 7.3}, "mean_interband_ε2_from_800_to_2500_nm": 27}, "structure": {"cell": {"a": 6.794, "b": 5.754, "c": 4.95, "beta": 90.08}, "sites": [["Ni", "4e", 0.1156, 0.2061, 0.4952], ["Ni", "4e", 0.3637, 0.7122, 0.007], ["Si", "4e", 0.3793, 0.0913, 0.1992], ["P", "4e", 0.1295, 0.5727, 0.3053]], "relaxed_in": "r²SCAN", "starting_structure": "a calculated one from the Alexandria database"}, "ground_state": {"method": "r²SCAN", "program": "dft", "energy_above_hull_meV_per_atom": 47, "magnetic_order": "none"}, "notes_on_the_results": {"notes": ["The free electrons' plasma energy is 4.84 eV (5.0 along b, 4.9 nearly perpendicular to the bc plane and 4.6 at 8° from c). The mean ε₁ first rises through zero at 1.99 eV, but with an ε₂ of 14 that is too damped to count as a plasmon. The lowest zero that is sharp, or has little loss, is the plasmon at 20.75 eV.", "Up to 8 eV, the mean ε₂ of the transitions between bands has a local peak of 14 at 4.9 eV. It is already over 1 at 0.3 eV, the lowest energy that is looked at, so no onset is given. A clear window, in which it stays under 1 just above the plasmon, is looked for only where the plasmon lies under 5 eV.", "At 633 nm, by axis, ε is −3.3 + 17i along a, −3.3 + 15i along b and 6.1 + 11i along c. Depending on the polarisation, the reflectance runs from 38 to 55%, a contrast of 17 points.", "The absorption of a small sphere of it in water has no strong, clear peak between 0.5 and 5 eV, but rises to 36 μm² per μm³ by 5 eV. The sphere's plasmon needs ε₁ near −3.5 and a small ε₂.", "From 1.53 eV to 2.93 eV, ε₁ is negative for one polarisation and positive for another, and that is the widest of several such stretches. But to count as hyperbolic it has to be larger in size than ε₂ in both, and no such range is 0.05 eV wide. Within that stretch it comes nearest at 1.79 eV, where ε is −5.4 + 16i along b and 3.6 + 11i along c.", "The remaining notes are on the crystal's structure and ground state.", "Another structure of this formula, one from the Materials Project in space group Pbca, lies 23 meV per atom below the crystal."]}, "run_times": {"this_property": ["r²SCAN single point with independent-particle optics (16 atoms, 300 k-points, 150-point k-mesh for the optics, 195 bands, k·p interpolation between the k-points): 44 s on 16 vCPUs (Intel Xeon)."]}}